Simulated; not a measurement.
{"series": "Adatoms on Cu(111) with Sb in a quarter of its top layer", "what_changes": "the adatom", "about": "These values are gathered from the members' own records, and the series may have further members that aren't given here. A pair of members is compared in the methods that have both. The methods disagree on it if two put it in opposite orders, each by more than any stated margin, and it's otherwise too close to tell if one is within that margin. Signs are counted likewise. A percentage is null where the mean size is within the margin. Agreement between methods doesn't show that they're right.", "quantities": [{"quantity": "barrier for hopping, in the easiest direction, in eV", "methods_and_checks": ["Plane-wave PAW in the DFT code. Sites and paths were searched on a learned potential that was corrected to each member's first method, and were converged in every semilocal one, while any hybrid's values are single points. A barrier for hopping is the highest saddle on the lowest route that was found from the adatom's lowest site to a copy of it, less that site's energy. On flat faces, mostly of metals, r²SCAN+rVV10's barriers have a median error of 26% against 87 measurements, which misses our mark of 20%. No strained, capped, alloyed or partly covered metal was among them."], "members": [{"member": "Co", "note": "Its own record lists a doubt.", "r²SCAN+rVV10": 0.319, "PBEsol": 0.306, "RPBE": 0.27}, {"member": "Cu", "r²SCAN+rVV10": 0.262, "PBEsol": 0.307, "RPBE": 0.222}, {"member": "Mo", "note": "Its own record lists a doubt.", "r²SCAN+rVV10": 0.178, "PBEsol": 0.372, "RPBE": 0.229}, {"member": "Ru", "note": "Its own record lists a doubt, and the adatom is only metastable on the surface. A rearranged structure has an adsorption energy of -5.25 eV in r²SCAN+rVV10.", "r²SCAN+rVV10": 0.424, "PBEsol": 0.397, "RPBE": 0.366}, {"member": "W", "note": "Its own record lists a doubt, and the adatom is only metastable on the surface. A rearranged structure has an adsorption energy of -6.09 eV in r²SCAN+rVV10.", "r²SCAN+rVV10": 0.412, "PBEsol": 0.56, "RPBE": 0.529}], "agreement": {"margin": 0.02, "all methods": {"on_each_member's_sign": {"agree": 5, "disagree": 0}, "on_each_pair's_order": {"agree": 6, "disagree": 2, "too_close_to_tell": 2}}, "PBEsol against r²SCAN+rVV10": {"on_each_member's_sign": {"agree": 5, "disagree": 0}, "on_each_pair's_order": {"agree": 6, "disagree": 2, "too_close_to_tell": 2}, "mean_difference": 0.0694, "mean_absolute_difference_as_percent_of_the_mean_size": 26.8, "mean_absolute_difference_in_changes_between_members_as_percent_of_their_mean_size": 93.9}, "RPBE against r²SCAN+rVV10": {"on_each_member's_sign": {"agree": 5, "disagree": 0}, "on_each_pair's_order": {"agree": 8, "disagree": 0, "too_close_to_tell": 2}, "mean_difference": 0.0042, "mean_absolute_difference_as_percent_of_the_mean_size": 19.7, "mean_absolute_difference_in_changes_between_members_as_percent_of_their_mean_size": 70.1}}}, {"quantity": "barrier for exchange with a surface atom, in eV", "methods_and_checks": ["Plane-wave PAW in the DFT code. Sites and paths were searched on a learned potential that was corrected to each member's first method, and were converged in every semilocal one, while any hybrid's values are single points. In an exchange the adatom takes a surface atom's place, and that atom becomes the adatom. On flat faces, mostly of metals, r²SCAN+rVV10's barriers have a median error of 26% against 87 measurements, which misses our mark of 20%. No strained, capped, alloyed or partly covered metal was among them."], "members": [{"member": "Co", "note": "Its own record lists a doubt.", "r²SCAN+rVV10": 0.777, "PBEsol": 0.648, "RPBE": 0.468}, {"member": "Cu", "r²SCAN+rVV10": 0.735, "PBEsol": 0.782, "RPBE": 0.564}, {"member": "Ru", "note": "Its own record lists a doubt, and the adatom is only metastable on the surface. A rearranged structure has an adsorption energy of -5.25 eV in r²SCAN+rVV10.", "r²SCAN+rVV10": 0.836, "PBEsol": 0.862, "RPBE": 0.624}, {"member": "W", "note": "Its own record lists a doubt, and the adatom is only metastable on the surface. A rearranged structure has an adsorption energy of -6.09 eV in r²SCAN+rVV10.", "r²SCAN+rVV10": 0.73, "PBEsol": 0.82, "RPBE": 0.72}], "agreement": {"margin": 0.02, "all methods": {"on_each_member's_sign": {"agree": 4, "disagree": 0}, "on_each_pair's_order": {"agree": 2, "disagree": 3, "too_close_to_tell": 1}}, "PBEsol against r²SCAN+rVV10": {"on_each_member's_sign": {"agree": 4, "disagree": 0}, "on_each_pair's_order": {"agree": 3, "disagree": 2, "too_close_to_tell": 1}, "mean_difference": 0.0085, "mean_absolute_difference_as_percent_of_the_mean_size": 9.5, "mean_absolute_difference_in_changes_between_members_as_percent_of_their_mean_size": 188.3}, "RPBE against r²SCAN+rVV10": {"on_each_member's_sign": {"agree": 4, "disagree": 0}, "on_each_pair's_order": {"agree": 2, "disagree": 3, "too_close_to_tell": 1}, "mean_difference": -0.175, "mean_absolute_difference_as_percent_of_the_mean_size": 22.8, "mean_absolute_difference_in_changes_between_members_as_percent_of_their_mean_size": 260.6}}}, {"quantity": "adsorption energy, in eV", "methods_and_checks": ["Plane-wave PAW in the DFT code. Sites and paths were searched on a learned potential that was corrected to each member's first method, and were converged in every semilocal one, while any hybrid's values are single points. An adsorption energy is from the clean slab and the free atom, and is negative where the atom binds. Against 26 measured adsorption energies of metal atoms, nearly all on metals, r²SCAN+rVV10's median error is 26% (0.53 eV; always guessing the measured median gives 15%), and it binds too strongly in 21. That misses our mark of 10%."], "members": [{"member": "Co", "note": "Its own record lists a doubt.", "r²SCAN+rVV10": -2.906, "PBEsol": -3.222, "RPBE": -2.188}, {"member": "Cu", "r²SCAN+rVV10": -2.784, "PBEsol": -2.762, "RPBE": -1.935}, {"member": "Mo", "note": "Its own record lists a doubt.", "r²SCAN+rVV10": -2.379, "PBEsol": -3.08, "RPBE": -2.043}, {"member": "Ru", "note": "Its own record lists a doubt, and the adatom is only metastable on the surface. A rearranged structure has an adsorption energy of -5.25 eV in r²SCAN+rVV10.", "r²SCAN+rVV10": -3.61, "PBEsol": -4.381, "RPBE": -3.065}, {"member": "W", "note": "Its own record lists a doubt, and the adatom is only metastable on the surface. A rearranged structure has an adsorption energy of -6.09 eV in r²SCAN+rVV10.", "r²SCAN+rVV10": -3.385, "PBEsol": -4.154, "RPBE": -3.104}], "agreement": {"margin": 0.02, "all methods": {"on_each_member's_sign": {"agree": 5, "disagree": 0}, "on_each_pair's_order": {"agree": 8, "disagree": 2}}, "PBEsol against r²SCAN+rVV10": {"on_each_member's_sign": {"agree": 5, "disagree": 0}, "on_each_pair's_order": {"agree": 9, "disagree": 1}, "mean_difference": -0.507, "mean_absolute_difference_as_percent_of_the_mean_size": 17.1, "mean_absolute_difference_in_changes_between_members_as_percent_of_their_mean_size": 66.6}, "RPBE against r²SCAN+rVV10": {"on_each_member's_sign": {"agree": 5, "disagree": 0}, "on_each_pair's_order": {"agree": 8, "disagree": 2}, "mean_difference": 0.546, "mean_absolute_difference_as_percent_of_the_mean_size": 18.1, "mean_absolute_difference_in_changes_between_members_as_percent_of_their_mean_size": 49.6}}}]}